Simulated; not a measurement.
{"formula": "Mn2SiO4", "space_group": "Pnma", "property": "the elastic constants, and the bulk, shear and Young's moduli", "method": {"name": "small strains, starting from the crystal as relaxed in BLYP", "program": "our DFT code", "run_in": "BLYP", "as_run": ["Our DFT code strained the relaxed crystal, in BLYP."], "in_general": "The cell is strained slightly along each independent direction, its atoms are relaxed, and the elastic constants are read from the stresses, in the ground state's own method and magnetic order. The moduli are Hill's means for a dense polycrystal at 0 K. They say how a perfect crystal gives at first, and nothing of when it yields or breaks. Our DFT code, VASP or ABINIT gives the forces and stresses, and our own scripts fit the constants to them. Outside our DFT code they also relax the atoms, and they correct VASP's stress for its cutoff."}, "notes": ["Our DFT code strained the relaxed crystal, in BLYP."], "caution": "Some of these results are doubtful; see the notes after them.", "structure": {"cell": {"a": 10.78, "b": 6.339, "c": 4.974}, "sites": [["Mn", "4a", 0, 0, 0], ["Mn", "4c", 0.2155, 0.25, 0.4861], ["Si", "4c", 0.403, 0.25, 0.9275], ["O", "4c", 0.0457, 0.25, 0.7112], ["O", "4c", 0.4062, 0.25, 0.2568], ["O", "8d", 0.1634, 0.5405, 0.2885]], "relaxed_in": "BLYP", "starting_structure": "a measured one from the Crystallography Open Database"}, "values": {"bulk_modulus_in_GPa": 107, "shear_modulus_in_GPa": 24, "Young's_modulus_in_GPa": 68}, "notes_on_the_results": {"notes": ["Elastic constants in GPa (atoms relaxed under strains of about 1%, x along a and y in the plane of a and b): C₁₁ = 137, C₁₂ = 78.0, C₁₃ = 63.9, C₂₂ = 186, C₂₃ = 78.1, C₃₃ = 218, C₄₄ = 33.8, C₅₅ = 34.3, C₆₆ = 3.6.", "A polycrystal, by Hill's mean: bulk modulus 107 GPa, shear modulus 24.5 GPa, Young's modulus 68.2 GPa, Poisson's ratio 0.39. The crystal is so anisotropic that the mean is only a rough guide, since Reuss's and Voigt's bounds put the shear modulus between 13.3 and 35.7 GPa."]}, "run_times": {"this_calculation": ["Our DFT code, BLYP relaxation in a fixed cell for the elastic constants, 7 runs (28 atoms, 60 k-points, spin-polarised): from 31 s (3 steps) to 3.0 min (7 steps) on 16 vCPUs, summing to 8.8 min."]}}